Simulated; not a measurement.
{"formula": "La5Al2Sb", "space_group": "I4/mcm", "property": "magnetic moments under pressure", "method": {"name": "r²SCAN, from cells of slightly less and more volume with the shape and atoms relaxed, at 0 K", "program": "dft", "known_error": "In our tests of r²SCAN on three strongly magnetic metals, the net moment's fall with pressure was within 12% of the measured one in two of them, but three times too small in YFe₂, and in 29 crystals whose d ln m/d ln V was 1 or more, another meta-GGA found no magnetic order in half, and typically differed by a factor of two in the rest."}, "notes": ["The values leave out spin–orbit coupling.", "The remaining notes are on the crystal's structure and ground state.", "r²SCAN can give a metal moments that are too large, or that the real one lacks, and can choose the wrong order."], "structure": {"cell": {"a": 8.464, "c": 14.126}, "sites": [["La", "4c", 0, 0, 0], ["La", "16l", 0.1726, 0.6726, 0.1485], ["Al", "8h", 0.384, 0.884, 0], ["Sb", "4a", 0, 0, 0.25]], "relaxed_in": "r²SCAN", "starting_structure": "a calculated one from the Alexandria database"}, "values": {"log_moment_slope_with_log_volume": 2.19, "hydrostatic_bulk_modulus_GPa": 44.5}, "ground_state": {"method": "r²SCAN", "program": "dft", "energy_above_hull_meV_per_atom": 27, "magnetic_order": "ferromagnetic"}, "notes_on_the_results": {"notes": ["With 2% less and more volume (steps of 0.02 in ln V), and the shape and atoms relaxed, in the same magnetic order, the pressure changes by +0.93 and −0.85 GPa, which is a bulk modulus of 44.5 GPa. Each 1% of volume changes a by 0.19% and c by 0.63%.", "The integral of the spin density's size, which is 0.31 μB per atom, changes by −4.61% when squeezed and by +4.16% when stretched, so d ln m/d ln V is 2.19. The net moment changes by −0.018 and +0.017 μB per formula unit."]}, "run_times": {"this_property": ["r²SCAN relaxation in a fixed cell, 7 runs (16 atoms, 200 k-points, spin-polarised): from 46 s (1 step) to 1.9 min (4 steps) on 16 vCPUs (AMD EPYC), summing to 8.3 min."]}}